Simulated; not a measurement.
{"formula": "AgAu6Sn", "space_group": "Amm2", "property": "Mössbauer parameters", "of": {"nucleus": "119Sn"}, "method": {"name": "r²SCAN", "program": "dft", "known_error": "In our tests its isomer shifts missed 27 measured ones by 0.12 mm/s on average, and its splittings were typically a quarter off, and too large for tin(II)."}, "notes": ["The parameters are for atoms at rest. Velocities are for the γ ray of 23.87 keV. The splitting has the sign of eQVzz, for the excited level's tabulated quadrupole moment Q of −132 mb (Stone, IAEA, INDC(NDS)-0833, 2021).", "The isomer shift is against CaSnO₃ or SnO₂, from the density at the nucleus by a straight line that is fitted to the measured shifts of 27 sites. How well it ranks similar crystals hasn't been tested.", "Spin–orbit coupling is left out, which can move the gradients at and beside Au and Sn. In our tests it moved some heavy elements' by next to nothing, and Bi's in Bi₂Se₃ by over half."], "caution": "The crystal's structure or ground state is in some doubt; see the notes after the results.", "structure": {"cell": {"a": 4.273, "b": 8.045, "c": 8.458}, "sites": [["Ag", "2a", 0, 0, 0], ["Au", "2a", 0, 0, 0.4843], ["Au", "2b", 0.5, 0, 0.2388], ["Au", "4d", 0, 0.2509, 0.2406], ["Au", "4e", 0.5, 0.2446, 0.9858], ["Sn", "2b", 0.5, 0, 0.7328]], "relaxed_in": "r²SCAN", "starting_structure": "a calculated one from the Alexandria database"}, "values": {"sites": {"Sn": {"isomer_shift_mm_per_s": 2.02, "quadrupole_splitting_mm_per_s": -0.12, "Vzz_1e21_V_per_m2": 1.46, "asymmetry": 0.28, "Vzz_axis": "along a"}}}, "ground_state": {"method": "r²SCAN", "program": "dft", "energy_above_hull_meV_per_atom": 53, "magnetic_order": "none"}, "notes_on_the_results": {"notes": ["At Sn, a coarser mesh of k-points changes the quadrupole splitting by 0.01 mm/s.", "By Löwdin's projections, Sn's valence shell holds 1.65 s and 3.02 p electrons, of which the p orbital along the axis of Vzz holds 1.00 electrons, and the two across it 1.01 each on average. These counts move charge from anions to cations, so they compare only between sites with like neighbours, and to about 0.03 electron. In our tests an imbalance of under 0.2 electron followed the gradient poorly. In a few test crystals an s electron was worth about +3.6 mm/s of shift, and a p electron −0.4.", "The remaining notes are on the crystal's structure and ground state.", "Another structure of this formula, one from Alexandria in space group P-6m2, lies 22 meV per atom below the crystal."]}, "run_times": {"this_property": ["r²SCAN single point with electric field gradients, 2 runs (8 atoms): 25 s (1,296 k-points) and 28 s (2,600 k-points) on 16 vCPUs.", "r²SCAN single point (8 atoms, 588 k-points): 80 s on 4 vCPUs (Intel Xeon).", "Together these used 19 vCPU-minutes."]}}